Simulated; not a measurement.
{"formula": "CaU2O6", "space_group": "Immm", "property": "relaxed structure and formation energy", "method": {"name": "r²SCAN+U (U = 1 eV on uranium)", "program": "dft", "known_error": "On oxides and halides of Ce and uranium in our tests, it missed measured formation enthalpies by 0.04 eV per atom on average."}, "notes": ["A learned potential took the relaxation's first steps, and DFT finished it. No distortion of lower symmetry was looked for, except any that an order of spins or orbitals brings, so the crystal may be unstable against one.", "The values with spin–orbit coupling rest on a further run, with no atom moved and the spins started along c. All the others leave it out.", "The hull is built from a list of measured and predicted phases of these elements, in the same method. Most of those were relaxed by a learned potential and then loosely by DFT, which in a few left the potential's cell as it was.", "The energies of the metals with a U, and of O₂, F₂ and Cl₂, each have a shift that is fitted to measured formation enthalpies.", "A label such as O1 counts that element's sites, in the structure's order.", "The formation energy is relative to fcc Ca, uranium's fitted energy and O₂'s fitted energy.", "Our list of phases has no other structure of this formula, so none was compared.", "The moments on uranium are the spins alone, without the orbital moment, which opposes the spin and is usually as large or larger. The real moments on uranium, and their order, may be quite different, or they may vanish.", "Uranium has no stable isotope, so this crystal is radioactive.", "Its gap is called direct or indirect in the zone of the magnetic cell, which is twice as large as the crystal's primitive cell and folds its bands.", "The formation energy isn't corrected for spin–orbit coupling.", "In our tests on UO₂, CeO₂ and CeF₃, the gap in r²SCAN+U was about 1 to 3 eV too narrow (against the measured gaps in Chen and Kaltsoyannis, J. Phys. Chem. C 126, 11426, 2022; Lukens et al., Chemical Science, 2023; and Itoh et al., Journal of Luminescence, 2009).", "With spin–orbit coupling a gap in r²SCAN+U is usually too narrow, so it needn't be nearer the real one than the gap without.", "r²SCAN+U can choose the wrong magnetic order, or give one to a crystal that really has none."], "caution": "Some of these results are doubtful; see the notes after them.", "values": {"formation_energy_eV_per_atom": -3.537, "energy_above_hull_meV_per_atom": 1, "band_gap_eV": 1.22, "gap_is_direct": true, "least_direct_gap_eV": 1.22, "density_g_per_cm3": 8.77, "volume_Å3_per_atom": 12.88, "magnetic_order": "antiferromagnetic", "kind_of_order_is_decided_in_this_method": true, "net_moment_μB_per_formula_unit": 0.0, "band_gap_with_spin_orbit_eV": 1.04, "dimensions_of_bonding": 3, "is_polar": false, "nearest_neighbours_Å": {"U–O": 2.17, "Ca–O": 2.36}, "neighbours": {"Ca": "8 O (4 at 2.36 and 4 at 2.46 Å) [CaO₈ cube]", "U": "8 O (2 at 2.17, 2 at 2.20 and 4 at 2.39 Å) [UO₈ cube]", "O1": "2 U at 2.20 Å (111° apart) and 2 Ca at 2.46 Å", "O2": "3 U (1 at 2.17 and 2 at 2.39 Å) and 1 Ca at 2.36 Å"}, "shortest_distances_of_other_pairs_Å": {"Ca–U": 3.59, "U–U": 3.62}, "lowest_mixture_of_other_formulas": [{"formula": "CaU3O8", "space_group": "Cmmm", "share_of_atoms": 0.667, "formation_energy_eV_per_atom": -3.587, "structure_is_by_analogy": true}, {"formula": "CaUO4", "space_group": "R-3m", "share_of_atoms": 0.333, "formation_energy_eV_per_atom": -3.438, "structure_is_from": "the Materials Project"}], "energy_above_that_mixture_meV_per_atom": 1}, "structure": {"cell": {"a": 4.022, "b": 5.338, "c": 10.8}, "sites": [["Ca", "2a", 0, 0, 0], ["U", "4i", 0, 0, 0.3325], ["O", "4h", 0, 0.2335, 0.5], ["O", "8l", 0, 0.2589, 0.1771]], "relaxed_in": "r²SCAN+U (U = 1 eV on uranium)", "before_relaxation": {"source": "a calculated one, made by putting other elements into a structure from the Materials Project or the Crystallography Open Database and relaxing it with the learned potential PET-OMat", "space_group": "Immm", "cell": {"a": 3.855, "b": 5.391, "c": 11.087}, "sites": [["Ca", "2a", 0, 0, 0], ["U", "4i", 0, 0, 0.3353], ["O", "4h", 0, 0.2298, 0.5], ["O", "8l", 0, 0.2598, 0.1748]]}}, "notes_on_the_results": {"notes": ["Through its 8 O, Ca shares edges with 2 Ca and 10 U. Through its 8 O, U shares edges with 5 Ca and 7 U.", "Occupations of the f shells' natural orbitals, out of 1 for each spin, with U = 1 eV on uranium: U, majority 0.99, 0.27, 0.20, 0.11, 0.09 × 2, 0.08 and minority 0.21, 0.14, 0.10 × 2, 0.08 × 2, 0.04. These 5f orbitals are found without spin–orbit coupling, which would mix them, so the real states are combinations of them.", "The electrons with a U may settle in several states, and this is the lowest that a search found in this cell."]}, "run_times": {"relaxation_and_ground_state": ["The learned potential PET-OMat, first guess at the structure, which DFT may not use (9 atoms): 11 s on 4 vCPUs (Intel Xeon).", "r²SCAN+U single point, 19 runs: from 11 s (9 atoms, 96 k-points, light settings) to 3.9 min (9 atoms, 384 k-points, spin-polarised) on 4 vCPUs, summing to 34 min.", "r²SCAN+U single point (18 atoms, 216 k-points, spin-polarised): 81 s on 16 vCPUs (AMD EPYC).", "r²SCAN+U search for the lowest filling of the orbitals, 2 runs (spin-polarised, light settings): 63 s (18 atoms, 18 k-points) and 1.8 min (9 atoms, 32 k-points) on 4 vCPUs (Intel Xeon).", "r²SCAN+U relaxation, 3 runs (spin-polarised): from 77 s (9 atoms, 147 k-points, 7 steps) to 5.2 min (18 atoms, 216 k-points, 6 steps) on 16 vCPUs, summing to 8.1 min.", "r²SCAN+U single point with band energies, 2 runs (18 atoms, 216 k-points, spin-polarised): 44 s (bands at 15 k-points) and 46 s (bands at 88 k-points) on 16 vCPUs (AMD EPYC).", "r²SCAN+U single point with band energies (18 atoms, 3×3×3 k-mesh, bands at 13 k-points, spin-polarised): 34 s on 4 vCPUs (AMD EPYC).", "r²SCAN+U+SOC single point with band energies, 2 runs (18 atoms, 3×3×3 k-mesh): 1.7 min (bands at 13 k-points) and 7.0 min (with a search for the band edges over many further k-points) on 16 vCPUs (AMD EPYC).", "Together these used 7.7 vCPU-hours."]}}